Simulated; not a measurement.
{"property": "capture of carriers at a defect's level", "host": "α-Al₂O₃", "formula": "Al2O3", "space_group": "R-3c", "defect": "La on a site of Al next to a vacancy of Al", "symbol": "La_Al–v_Al", "level": "(-2/-3)", "series": ["Capture at the levels of La_Al–v_Al in α-Al₂O₃", "Capture at the (-2/-3) level of La_Al in α-Al₂O₃, alone and with a neighbouring defect", "Capture at the (-2/-3) level of v_Al in α-Al₂O₃, alone and with a neighbouring defect"], "method": "Every value is calculated by DFT, and not measured, in our plane-wave PAW DFT code. Each is under its method's name: the screened hybrid HSE06; DD-r²SCAN, which is r²SCAN with a share of 1/ε∞ = 0.322 of unscreened exact exchange; the middle-range hybrid HISS; or plain r²SCAN, whose gap is too narrow. The cell has 190 sites, on r²SCAN's lattice, with one mean-value k-point and smooth cutoffs centred on 510 eV (HSE06 and HISS) and 540 eV (DD-r²SCAN and r²SCAN). Each charge's start came from a search of many sites, shapes and spins in r²SCAN and HSE06, on an earlier build. HSE06 relaxed those starts. To find two states that a downhill path joins, one charge's structure is then given the other charge and relaxed. Each method relaxed both states at those spins, and followed each along the line through the minima, with closed shells kept unpolarised. Lower electronic states were searched for at both minima's structures, and not at the other points. The points take a looser SCF tolerance than the default, which moved a test's energy by under 0.2 meV. Where the carrier leaves its orbital on the defect, the difference of the two curves is extended as a straight line. Levels have Kumagai and Oba's correction (Phys. Rev. B 89, 195205), and count from that method's own band edges. The ions beyond the cell are added, as a second vibration that a point charge displaces, to the relaxation energies, Huang–Rhys factors, light, barriers and cross-sections. Cross-sections follow Alkauskas, Yan and Van de Walle (Phys. Rev. B 90, 075202), on each method's anharmonic curves. All take HSE06's electron–phonon coupling with the bands within 26 meV of the edge, uncorrected for the cell's charge, and a point charge's Sommerfeld factor at HSE06's harmonic mean mass. That analysis is by our own code. There is no spin–orbit coupling, dispersion term, vibrational entropy or narrowing of the gap by vibrations.", "lab_check": {"result": "This kind missed most of the marks that were set before it was compared with measurements. Only its levels passed. The figures are HSE06's, mostly for Si, Ge and GaN, and no gate oxide or silicon nitride was checked.", "levels": "Passed in HSE06 and DD-r²SCAN, and missed in the other two. 55 of 57 were found, and missed by 0.13 eV on average (10% of the gap), and by up to 0.67. DD-r²SCAN's missed by 0.13, HISS's by 0.18 and r²SCAN's by 0.28. Differences within a host missed by 0.14 eV, which is 90% of their mean size, though those over 0.2 eV had the right sign in 93% of pairs. The only three in oxides (Ga₂O₃ and ZnO) were all about 0.4 eV too shallow (34 to 71% of their depth). HSE06's gaps of GaN and AlN are 8% too narrow, and the other hybrids' 5 to 16% too wide. Oxides' gaps may be further off.", "relaxation_energies": "Missed. 20 were too large by 0.17 eV on average (53% of the measured mean), as an offset and not a factor, and the other hybrids' were larger still. In GaN about 0.07 eV of that comes from how the measured ones are defined. Changes within a host were good to 28%, and those over 0.1 eV had the right sign in 96% of pairs. Ten phonon energies were 37% too low, largely as they leave out the ions beyond the cell.", "light": "Missed. All 16 energies were too low, by 0.45 eV on average (17%; DD-r²SCAN's missed by 12% and HISS's by 11%) and by up to 1.3 in ZnO, though changes over 0.2 eV within a host all had the right sign. Ten widths in GaN were within 11% on average, but their order was unreliable.", "cross_sections": "Missed badly. 30 of 44 got a value. The 16 that release under three times their relaxation energy were off by a median factor of 10, and by up to 10⁵. The other 14 were off by a median factor of about 6,000, and by up to 10¹⁰ or more, nearly all too low, as were all 7 at attractive centres.", "barriers": "Missed. The cross-sections' own had a value for only 11, which missed by 0.02 eV on average, or as much as their size. Of the 16 classical barriers on the curves, 8 were under 0.1 eV, and the rest were 0.12 to 2.3 eV. So a high barrier or a small cross-section here doesn't show that the real capture is slow."}, "known_error": "A random sample, of 69 levels of 25 defects, was repeated in HSE06 in a cell about twice as large, at one k-point. In gaps over 2 eV the levels moved by 0.3% of the gap on average, the relaxation energies by 1.5% of their mean and the barriers by 5% of theirs. In narrower gaps those were 1.3%, 7% and 27%, the last mostly in a few cases. Cross-sections typically moved under twofold, but at worst by over 10⁵ (in Ge). By the later, fuller set of those repeats, about one in nine distances between the minima, and one in seven Huang–Rhys factors, moved by 10% or more. Searching 26 crossings in all coordinates changed their barriers by about 20% of their mean, and lowered 5 by over 0.1 eV. In a small cell, VASP's HSE06 repeated 172 sums of the two relaxation energies to 0.3% of their mean in the wider gaps, and to 0.5% in the narrower. In one more it ended in another electronic state, and was 55% higher. A barrier that rests on an extended curve is rough. Searching 61 defects again, with three times the random moves, found a lower state at 7 of their 183 stable charges (4%).", "definitions": "Q is the mass-weighted distance along the straight line from the higher charge's minimum (x = 0) to the lower's (x = 1). A charge's relaxation energy is its energy at the other's structure above its own minimum. Its phonon energy is from the cell's curvature along Q about that minimum, and its Huang–Rhys factor counts the phonons in its relaxation. A barrier on the curves is the least classical energy at which the two states meet, with the carrier at its band's edge. Tunnelling or a crossing off the line can make a real activation energy far lower, and a repulsive centre's field adds to it. Marcus's is (released − λ)²/4λ, for the mean relaxation energy λ, where the two are within twofold. A capture is inverted if it releases more than the final charge's relaxation energy. Light's energies are vertical ones, between the level and that band's edge. They're given where they lie in the gap and both charges keep the carrier on the defect, and don't show that it glows. A width is at half height, for a Gaussian. It takes one vibration along the line for all those in the cell, and so is narrower than they would give wherever soft and stiff ones both take part. A cross-section is for direct capture by many phonons alone, into one final structure, and is the coefficient over √(3kT/m), with the density-of-states mass. It leaves out capture through excited or hydrogen-like states, other vibrations, Auger capture and light, so a real one can be far larger. The carrier is taken to be in its band, though many oxides trap holes by themselves. A host's atom between the sites, with an empty site beside it, has sometimes just swung aside by about 1 Å, with its bonds whole. A small v is a vacancy.", "notes_with_values_in_HSE06_unless_they_name_another_method": ["Some of these results are doubtful; see the notes after them."], "band_gap_eV": {"HSE06": 8.11, "DD-r²SCAN": 10.15, "HISS": 9.45, "r²SCAN": 7.15}, "level_above_valence_band_eV": {"HSE06": 2.32, "DD-r²SCAN": 3.24, "HISS": 2.72, "r²SCAN": 1.74}, "distance_between_the_minima_u½Å": {"HSE06": 1.73, "DD-r²SCAN": 1.77, "HISS": 1.81, "r²SCAN": 1.22}, "longest_move_of_an_atom_Å": {"HSE06": 0.18, "DD-r²SCAN": 0.18, "HISS": 0.18, "r²SCAN": 0.12}, "part_of_each_relaxation_energy_from_ions_beyond_the_cell_eV": 0.39, "states": [{"charge": -2, "net_spin_μB": 1, "structure_in_HSE06": "One Al lies between the sites, with 6 O at 1.85 to 1.97 Å. One La lies 0.49 Å from a 6-fold site of Al, with 9 O at 2.12 to 3.03 Å. A 6-fold site of Al is empty, 2.03 Å from the Al and 2.56 Å from the La. A 6-fold site of Al is empty, 1.82 Å from the Al and 5.27 Å from the La. The two empty sites are 3.85 Å apart. Those two atoms are 3.75 Å apart.", "relaxation_energy_eV": {"HSE06": 1.06, "DD-r²SCAN": 1.29, "HISS": 1.28, "r²SCAN": 0.72}, "phonon_energy_meV": {"HSE06": 51, "DD-r²SCAN": 55, "HISS": 55, "r²SCAN": 48}, "Huang_Rhys_factor": {"HSE06": 17.0, "DD-r²SCAN": 20.0, "HISS": 20.0, "r²SCAN": 10.0}}, {"charge": -3, "net_spin_μB": 0, "structure_in_HSE06": "One Al lies between the sites, with 6 O at 1.85 to 1.96 Å. One La lies 0.47 Å from a 6-fold site of Al, with 9 O at 2.06 to 3.09 Å. A 6-fold site of Al is empty, 2.03 Å from the Al and 2.58 Å from the La. A 6-fold site of Al is empty, 1.82 Å from the Al and 5.28 Å from the La. The two empty sites are 3.85 Å apart. Those two atoms are 3.76 Å apart.", "relaxation_energy_eV": {"HSE06": 1.69, "DD-r²SCAN": 1.88, "HISS": 1.92, "r²SCAN": 1.03}, "phonon_energy_meV": {"HSE06": 60, "DD-r²SCAN": 62, "HISS": 62, "r²SCAN": 60}, "Huang_Rhys_factor": {"HSE06": 25.0, "DD-r²SCAN": 28.0, "HISS": 28.0, "r²SCAN": 14.0}}], "electron_capture": {"reaction": "La_Al–v_Al(-2) + e⁻ → La_Al–v_Al(-3)", "centre": "repulsive", "energy_released_eV": {"HSE06": 5.8, "DD-r²SCAN": 6.91, "HISS": 6.72, "r²SCAN": 5.41}, "barrier_on_the_curves_eV": {"r²SCAN": "over 2.5"}, "Marcus's_barrier_eV": {"HSE06": "over 2.5", "DD-r²SCAN": "over 2.5", "HISS": "over 2.5", "r²SCAN": "over 2.5"}, "emitted_light_eV": {"HSE06": 4.1, "DD-r²SCAN": 5.03, "HISS": 4.8, "r²SCAN": 4.38}, "its_width_at_0_K_eV": {"HSE06": 0.88, "DD-r²SCAN": 0.92, "HISS": 0.93, "r²SCAN": 0.71}, "absorbed_light_that_frees_the_carrier_eV": {"HSE06": 6.85, "DD-r²SCAN": 8.2, "HISS": 8.01, "r²SCAN": 6.13}, "doubts_on_the_cross_section": "In HSE06 the capture releases over three times its relaxation energy, where one vibration gives far too little, and other routes usually take over.", "direct_multiphonon_cross_section_at_300_K_cm²": {"HSE06": "under 1e-24", "DD-r²SCAN": "under 1e-24", "HISS": "under 1e-24", "r²SCAN": "under 1e-24"}, "in_HSE06": {"coupling_eV_per_u½Å": 0.011, "coupling_taken_at": "La_Al–v_Al(-3)", "Sommerfeld_factor_at_300_K": 0.00023}}, "hole_capture": {"reaction": "La_Al–v_Al(-3) + h⁺ → La_Al–v_Al(-2)", "centre": "attractive", "energy_released_eV": {"HSE06": 2.32, "DD-r²SCAN": 3.24, "HISS": 2.72, "r²SCAN": 1.74}, "barrier_on_the_curves_eV": {"HSE06": "not found, as the level stops moving", "DD-r²SCAN": "not found, as the level stops moving", "HISS": "not found, as the level stops moving"}, "Marcus's_barrier_eV": {"HSE06": 0.16, "DD-r²SCAN": 0.43, "HISS": 0.2, "r²SCAN": 0.21}, "emitted_light_eV": {"HSE06": 1.26, "DD-r²SCAN": 1.95, "HISS": 1.44, "r²SCAN": 1.02}, "its_width_at_0_K_eV": {"HSE06": 0.56, "DD-r²SCAN": 0.61, "HISS": 0.6, "r²SCAN": 0.53}, "absorbed_light_that_frees_the_carrier_eV": {"HSE06": 4.01, "DD-r²SCAN": 5.12, "HISS": 4.65, "r²SCAN": 2.77}, "doubts_on_the_cross_section": "An attractive centre often captures much faster through its hydrogen-like states.", "direct_multiphonon_cross_section_at_300_K_cm²": {"r²SCAN": 2.5e-15}, "in_HSE06": {"coupling_eV_per_u½Å": 0.09, "coupling_taken_at": "La_Al–v_Al(-2)", "Sommerfeld_factor_at_300_K": 46.0}}, "agreement_between_methods": {"the_level_lies": {"in the gap's lower half": "HSE06, DD-r²SCAN, HISS and r²SCAN"}, "the_electron's_capture_is": {"inverted": "HSE06, DD-r²SCAN, HISS and r²SCAN"}, "the_hole's_capture_is": {"inverted": "HSE06, DD-r²SCAN, HISS and r²SCAN"}, "range_of_λ_among_the_hybrids_as_percent_of_its_mean": 15}, "atoms_in_HSE06": {"orbital_that_takes_the_carrier": "By Löwdin's projections at x = 0.5 and one k-point, which can make like atoms differ, it has 45% on O3 (mostly p), 24% on O13 (mostly p) and 10% on La1 (mostly p), and 3% on the half of the atoms that is furthest from the defect.", "bonds_and_near_distances_that_change_most_Å_from_-2_to_-3": ["O13–O3 2.059 → 2.335", "O17–Al3 2.018 → 2.170", "Al2–O15 1.891 → 2.030", "O5–O3 3.702 → 3.840", "O13–Al2 1.963 → 1.847", "Al5–O13 1.829 → 1.724", "Al4–O3 1.820 → 1.717", "O8–O3 2.624 → 2.711", "O18–Al3 1.937 → 2.001"], "shortest_distances_between_a_vacancy's_neighbours_Å": ["O–O 2.06 → 2.33 (2.53 in the perfect crystal)", "O–O 2.60 → 2.65 (2.73 in the perfect crystal)", "O–O 2.62 → 2.71 (2.53 in the perfect crystal)", "O–O 2.67 → 2.67 (2.53 in the perfect crystal)", "O–O 2.67 → 2.67 (2.53 in the perfect crystal)", "O–O 2.68 → 2.68 (2.53 in the perfect crystal)"], "columns": "atom | place at x = 0, in Å from the defect's middle | move to x = 1, in Å | moments at x = 0 and 1, in μB | Bader charges likewise", "nearest_atoms": ["La1 | 1.58 0.89 2.10 | 0.01 0.01 0.00 | 0.06 0.00 | 2.16 2.13", "Al1 | -0.53 -0.30 -0.77 | 0.00 0.00 0.00 | 0.00 0.00 | 2.58 2.58", "O1 | 0.33 1.06 0.15 | 0.00 0.01 -0.01 | 0.00 0.00 | -1.66 -1.67", "O2 | -1.45 -1.68 -1.66 | 0.00 0.00 0.01 | 0.00 0.00 | -1.73 -1.73", "O3 | 0.58 -0.89 2.67 | 0.15 0.03 0.04 | 0.46 0.00 | -1.19 -1.58", "O4 | 1.14 -0.42 -1.68 | 0.00 0.00 0.00 | 0.00 0.00 | -1.72 -1.72", "O5 | -2.16 -0.18 0.29 | -0.01 0.01 -0.01 | 0.00 0.00 | -1.72 -1.72", "O6 | -1.29 1.20 -1.70 | 0.00 0.00 -0.01 | 0.00 0.00 | -1.72 -1.72", "O7 | 0.21 -1.80 0.27 | 0.00 0.02 0.01 | 0.00 0.00 | -1.72 -1.73", "O8 | -1.20 1.03 2.71 | 0.00 0.00 -0.03 | 0.00 0.00 | -1.69 -1.70", "O9 | -2.07 -0.29 -4.03 | 0.00 0.00 0.00 | 0.00 0.00 | -1.71 -1.71", "O10 | 0.25 -1.64 -4.03 | 0.00 0.00 0.01 | 0.00 0.00 | -1.71 -1.71", "O11 | 0.26 1.04 -4.05 | 0.00 0.00 0.00 | 0.00 0.00 | -1.71 -1.71", "O12 | 0.95 2.90 2.62 | -0.02 0.03 0.01 | 0.01 0.00 | -1.63 -1.65", "O13 | -1.30 -1.71 2.73 | -0.15 0.04 -0.01 | 0.34 0.00 | -1.40 -1.71", "O14 | 2.58 2.42 0.34 | 0.01 0.02 -0.03 | 0.01 0.00 | -1.67 -1.69", "Al2 | -0.63 -0.32 3.94 | 0.00 -0.10 -0.14 | 0.01 0.00 | 2.58 2.59", "Al3 | -0.52 -2.96 1.70 | -0.01 0.14 0.07 | 0.01 0.00 | 2.59 2.59", "O15 | 0.26 1.18 4.68 | -0.01 0.01 -0.01 | 0.00 0.00 | -1.71 -1.71", "Al4 | 1.85 -1.86 3.54 | 0.02 0.02 -0.01 | 0.01 0.00 | 2.58 2.58", "Al5 | -2.97 -1.69 3.48 | -0.04 -0.01 -0.01 | 0.02 0.00 | 2.58 2.58", "O16 | 0.39 -1.71 4.87 | 0.00 -0.03 0.00 | 0.00 0.00 | -1.72 -1.72", "O17 | 0.21 -4.33 0.41 | 0.00 0.00 -0.01 | 0.00 0.00 | -1.73 -1.72", "O18 | -1.45 -4.42 2.57 | -0.01 0.02 0.01 | 0.00 0.00 | -1.72 -1.72"]}, "curves_in_HSE06": {"columns": "x | Q in u½Å | the cell's energy in eV above its own minimum, of La_Al–v_Al(-2) | of La_Al–v_Al(-3). Brackets mark a point that the curve leaves out, as one charge's electrons are changing their state there or before it, and a dash one that wasn't obtained.", "points": ["-1.48 | -2.55 | 2.620 | 8.457", "-1.12 | -1.93 | 1.419 | 6.079", "-0.76 | -1.31 | 0.621 | 4.135", "-0.41 | -0.70 | 0.168 | 2.608", "0.00 | 0.00 | 0.000 | 1.300", "0.25 | 0.43 | 0.055 | 0.727", "0.50 | 0.86 | 0.202 | 0.321", "0.75 | 1.29 | 0.413 | 0.080", "1.00 | 1.73 | 0.662 | 0.000", "1.33 | 2.30 | 1.046 | 0.140", "1.69 | 2.91 | (1.609) | 0.602", "2.04 | 3.53 | – | 1.404", "2.42 | 4.17 | – | 2.606"]}, "host_crystal": {"primitive_cell_Å": ["-4.7596 0.0000 0.0000", "2.3798 -4.1219 0.0000", "-2.3798 1.3740 4.3321"], "supercell_matrix": [[-2, -3, -1], [0, 2, -1], [3, 0, -1]], "nearest_image_Å": 12.7, "means_over_directions_in_r²SCAN": {"optical_permittivity": 3.1, "static_permittivity": 10.1, "mean_longitudinal_optical_phonon_meV": 108}, "masses_of_one_band_and_valley_in_HSE06": {"electron": {"density_of_states": 0.38, "harmonic_mean": 0.38}, "hole": {"density_of_states": 2.1, "harmonic_mean": 0.9}}}, "notes_on_the_results": {"notes_with_values_in_HSE06_unless_they_name_another_method": ["La_Al–v_Al(-2) is never the lowest charge (a negative U), by at least 0.06 eV: -1 and -3 are equal at 2.38 eV from the valence band's edge.", "In HSE06, DD-r²SCAN, HISS and r²SCAN the charge correction of La_Al–v_Al(-3) is large or fits poorly, so the level is less sure.", "In HSE06, DD-r²SCAN and HISS the level stops moving along the line before it reaches the valence band. An excited state, which an extended curve may follow, or other motions could still take it there, so this doesn't show that holes are captured slowly."]}, "run_times": ["HSE06 relaxation and search for lower electronic states in our DFT code, 3 runs (189 atoms): 21 to 25 s each on one H100.", "HSE06 in our DFT code: both charges' relaxations, the points of both curves, and the searches for lower electronic states (189 atoms): 192 s on one H100.", "HSE06 relaxation of the perfect supercell, and band edges in the primitive cell, in our DFT code (190 atoms): 22 s on one H200.", "HSE06 electron–phonon couplings with the band edges in our DFT code (189 atoms): 123 s on one H100.", "DD-r²SCAN in our DFT code: both charges' relaxations, the points of both curves, and the searches for lower electronic states (189 atoms): 196 s on one H100.", "DD-r²SCAN relaxation of the perfect supercell, and band edges in the primitive cell, in our DFT code (190 atoms): 14 s on one H200.", "HISS in our DFT code: both charges' relaxations, the points of both curves, and the searches for lower electronic states (189 atoms): 193 s on one H100.", "HISS relaxation of the perfect supercell, and band edges in the primitive cell, in our DFT code (190 atoms): 28 s on one H200.", "r²SCAN in our DFT code: both charges' relaxations, the points of both curves, and the searches for lower electronic states (189 atoms): 584 s on 32 vCPUs (Intel Xeon 6975P-C).", "r²SCAN relaxation of the perfect supercell, and band edges in the primitive cell, in our DFT code (190 atoms): 12 s on 32 vCPUs (AMD EPYC)."]}